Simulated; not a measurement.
{"formula": "AcFeCoB2", "space_group": "I-4m2", "property": "optical response and colour of a metal", "method": {"name": "r²SCAN", "program": "dft", "known_error": "In our tests on 21 metals, its reflectance near 633 nm missed the measured one by 4 percentage points in the median, but by 19 to 28 in copper, TiN and AuAl₂, and in an earlier test by 38 in VN."}, "notes": ["The spectrum is that of independent particles, without local fields or spin–orbit coupling. The free electrons' damping isn't calculated, but taken as 0.1 eV. The transitions between bands are smeared by 0.1 eV, and their lifetimes, which would smooth peaks and dips, are left out.", "A reflectance is a flat surface's at normal incidence, and the colour is that of its mirror reflection in daylight. They and ε are means over polarisations. The film is free-standing and has that mean ε, and the sunlight is AM1.5G. The sphere is far smaller than the wavelength, and a value for a range is a mean over photon energy.", "These are the figures of the magnetic order that is given, and can change much with that order. The plasma energy and colour can be far off if the moments are false.", "The lowest plasmon is taken as the first energy at which ε₁ rises through zero with an ε₂ under 2, or under 5 if that zero is sharp. The strongest peak of energy loss can lie far higher. Over 8 eV ε₁ often grazes zero, so the plasmon can be many eV wide, and another zero could have counted. Its energy hasn't been tested against measurement.", "The remaining notes are on the crystal's structure and ground state.", "r²SCAN puts the magnetic metals Cr, Fe and Co too low in energy beside many of their compounds, so one that has been made can seem unstable, most of all where that element is among its competing phases."], "caution": "The crystal's structure or ground state is in some doubt; see the notes after the results.", "structure": {"cell": {"a": 3.692, "c": 10.483}, "sites": [["Ac", "2a", 0, 0, 0], ["Fe", "2c", 0, 0.5, 0.25], ["Co", "2d", 0, 0.5, 0.75], ["B", "4e", 0, 0, 0.3198]], "relaxed_in": "r²SCAN", "starting_structure": "a calculated one from the Alexandria database"}, "values": {"unscreened_plasma_energy_of_free_electrons_eV": 2.49, "polarisation_of_plasmon_and_onset": "none, as they are those of the mean ε", "lowest_plasmon_eV": 13.3, "interband_onset_eV": null, "reflectance_percent": {"450 nm": 39, "550 nm": 43, "633 nm": 48, "650 nm": 49}, "permittivity_at_633_nm": {"ε1": 1.8, "ε2": 16}, "interband_ε2": {"0.5 eV": 27, "0.75 eV": 37, "1 eV": 25, "1.25 eV": 19, "1.5 eV": 20, "2 eV": 15, "3 eV": 11, "5 eV": 7.9}, "colour_CIELAB": {"L*": 72, "a*": 3, "b*": 5, "C*": 6}, "sunlight_absorbed_by_an_opaque_piece_percent": 52, "daylight_through_a_10_nm_film_percent": 33, "width_of_hyperbolic_range_eV": 0.0, "absorption_of_a_small_sphere_in_water_um2_per_um3": {"400 to 700 nm": 17, "700 to 1350 nm": 5.9}, "mean_interband_ε2_from_800_to_2500_nm": 25}, "ground_state": {"method": "r²SCAN", "program": "dft", "energy_above_hull_meV_per_atom": 121, "magnetic_order": "ferrimagnetic", "kind_of_order_is_decided_in_this_method": false}, "notes_on_the_results": {"notes": ["The free electrons' plasma energy is 2.49 eV (2.4 across c and 2.6 along c). The mean ε₁ first rises through zero at 0.45 eV, but with an ε₂ of 35 that is too damped to count as a plasmon. The lowest zero that is sharp, or has little loss, is the plasmon at 13.30 eV.", "Up to 8 eV, the mean ε₂ of the transitions between bands has a local peak of 37 at 0.8 eV. It is already over 1 at 0.3 eV, the lowest energy that is looked at, so no onset is given. A clear window, in which it stays under 1 just above the plasmon, is looked for only where the plasmon lies under 5 eV.", "At 633 nm, depending on the polarisation, it reflects 49% across c and 47% along c, a contrast of 2 points.", "The absorption of a small sphere of it in water has no strong, clear peak between 0.5 and 5 eV, but rises to 51 μm² per μm³ by 5 eV. The sphere's plasmon needs ε₁ near −3.5 and a small ε₂.", "From 4.64 eV to 5.76 eV, ε₁ is negative for one polarisation and positive for another, and that is the widest of several such stretches. But to count as hyperbolic it has to be larger in size than ε₂ in both, and no such range is 0.05 eV wide. Within that stretch it comes nearest at 5.20 eV, where ε is −2.5 + 7.0i across c and 3.4 + 5.6i along c.", "The remaining notes are on the crystal's structure and ground state.", "The magnetic order is undecided, since the lowest states are too close to rank with confidence. DFT often gives a metal weak moments that the real one lacks, so this one's may not be real."]}, "run_times": {"this_property": ["r²SCAN single point with independent-particle optics (5 atoms, 1,200 k-points, 45 empty bands, k·p interpolation between the k-points, spin-polarised): 16 min on 4 vCPUs (AMD EPYC)."]}}